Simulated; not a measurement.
{"formula": "Na3WH8", "space_group": "I-42m", "property": "band gap", "method": {"name": "HSE06, without phonons or spin–orbit coupling", "program": "dft", "known_error": "We have no test on such magnets, and in our tests on 44 magnetic insulators of 3d metals HSE06 missed the measured gap by 0.7 eV on average."}, "notes": ["Whether the gap is direct is judged in the zone of the magnetic cell, which is twice as large as the crystal's primitive cell and folds its bands.", "Spin–orbit coupling, which is left out, may change this gap.", "An atomic sphere holds only a third to three quarters of a 4d or 5d ion's spin.", "The remaining notes are on the crystal's structure and ground state.", "The crystal lies 6 meV per atom above another structure of this formula, one built by analogy with a form of K₃WH₈, in space group Cm.", "r²SCAN can choose the wrong magnetic order, or give one to a crystal that really has none."], "values": {"band_gap_eV": 2.61, "gap_type": "indirect", "least_direct_gap_eV": 2.74, "band_gap_with_spin_orbit_eV": null, "sizes_of_the_largest_moments_within_atomic_spheres_μB": {"W": 0.28}}, "structure": {"cell": {"a": 5.537, "c": 8.11}, "sites": [["Na", "2a", 0, 0, 0], ["Na", "4d", 0, 0.5, 0.25], ["W", "2b", 0, 0, 0.5], ["H", "8i", 0.1242, 0.1242, 0.3206], ["H", "8i", 0.2197, 0.2197, 0.5603]], "relaxed_in": "r²SCAN", "starting_structure": "a calculated one from the Alexandria database"}, "ground_state": {"method": "r²SCAN", "program": "dft", "energy_above_hull_meV_per_atom": 6, "band_gap_eV": 1.73, "band_gap_with_spin_orbit_eV": 1.71, "magnetic_order": "antiferromagnetic"}, "notes_on_the_results": {"notes": ["HSE06 with spin–orbit coupling isn't set up here for magnets. The change that the coupling makes in r²SCAN would leave a gap of 2.59 eV, but what it does to this partly filled shell there needn't hold in HSE06."]}, "run_times": {"this_property": ["HSE06 single point with band energies (24 atoms, 32 k-points, bands at 1 k-point, spin-polarised): 29 s on 16 vCPUs (Intel Xeon)."]}}